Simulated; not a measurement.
{"formula": "Ta2NbW", "space_group": "P4/mmm", "property": "electric field gradients and quadrupole couplings", "method": {"name": "r²SCAN", "program": "dft", "known_error": "In our tests on 74 crystals, 83 quadrupole couplings of various elements lay typically 10% from the measured ones, and within 25% four times in five, though small ones can be far off."}, "notes": ["The gradients are for atoms at rest. Vzz is the tensor's principal value of largest size. A coupling is the size of eQVzz/h, for the isotope's tabulated quadrupole moment Q (Stone, IAEA, INDC(NDS)-0833, 2021).", "Spin–orbit coupling is left out, which can move the gradients at and beside Ta and W. In our tests it moved some heavy elements' by next to nothing, and Bi's in Bi₂Se₃ by over half.", "We haven't compared a gradient at W with measurement, so the known error doesn't cover it."], "caution": "Some of these results are doubtful; see the notes after them.", "values": {"sites": {"Ta": {"Vzz_1e21_V_per_m2": 1.58, "asymmetry": 0.0, "isotope": "181Ta", "quadrupole_coupling_size_MHz": 121, "highest_NQR_line_MHz": 26.0}, "Nb": {"Vzz_1e21_V_per_m2": -0.45, "asymmetry": 0.0, "Vzz_axis": "along c", "isotope": "93Nb", "quadrupole_coupling_size_MHz": 3.49, "highest_NQR_line_MHz": 0.581}, "W": {"Vzz_1e21_V_per_m2": -2.6, "asymmetry": 0.0}}}, "structure": {"cell": {"a": 3.253, "c": 6.578}, "sites": [["Ta", "2g", 0, 0, 0.2584], ["Nb", "1c", 0.5, 0.5, 0], ["W", "1d", 0.5, 0.5, 0.5]], "relaxed_in": "r²SCAN", "starting_structure": "a calculated one from the Alexandria database"}, "ground_state": {"method": "r²SCAN", "program": "dft", "energy_above_hull_meV_per_atom": 17, "magnetic_order": "none"}, "notes_on_the_results": {"notes": ["By Löwdin's projections, Nb's d orbitals hold 4.44 electrons, and dxy + dx²−y² − (dxz + dyz)/2 − dz² is 0.00, with z along the axis of Vzz. These counts move charge from anions to cations, so they compare only between sites with like neighbours, and to about 0.03 electron. A positive imbalance makes Vzz more positive, but uneven p orbitals, which aren't counted, often outweigh it.", "At Ta and W, a coarser mesh of k-points may change the gradient by up to a quarter, or by 0.04 × 10²¹ V/m² where it is small.", "The remaining notes are on the crystal's structure and ground state.", "Another structure of this formula, one from Alexandria in space group Fm-3m, lies 7 meV per atom below the crystal."]}, "run_times": {"this_property": ["r²SCAN single point with electric field gradients (4 atoms, 13,824 k-points): 13 s on 16 vCPUs (AMD EPYC).", "r²SCAN single point with electric field gradients (4 atoms, 5,776 k-points): 22 s on 4 vCPUs (AMD EPYC).", "r²SCAN single point (4 atoms, 2,800 k-points): 17 s on 4 vCPUs (AMD EPYC).", "Together these used 6.1 vCPU-minutes."]}}